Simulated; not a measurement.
{"formula": "ZrS2", "space_group": "P6_3mc", "property": "point defect", "of": {"defect": "Tb on Zr's site"}, "method": {"name": "HSE06 supercell at one k-point, with the atoms held where r²SCAN+rVV10 left them after a search in PBEsol, and corrected for its size, with the 4f electrons of Tb held in the core, as many as Tb³⁺ has", "program": "VASP 6.6.1, with our DFT code for the band gap and the permittivities, and pydefect 0.10.1 for the correction", "known_error": "This sort of defect wasn't checked systematically, but donors' levels deeper than 0.1 eV were 0.3 eV from measured ones on average, and anion vacancies' 0.5 eV; any level at which the 4f shell of Tb gains or loses an electron is missing, and so is any charge that needs one."}, "notes": ["Charges from +1 to −1 were calculated, in a supercell of 54 atoms whose images lie 11.0 Å apart. There, at one mean-value k-point, away from Γ, VASP relaxed ten defect structures with PBEsol, and then, with r²SCAN+rVV10, the best at each charge that the defect held. A relaxation stops, often at its first step in the second functional, once it is predicted to gain under 4 meV more in the first or 8 meV in the second, and that gain is counted. One that runs out of steps may have up to 50 meV left. The size correction (after Kumagai and Oba) uses a static permittivity of 5 to 43 by axis.", "The 4f electrons of Tb are held in the core, so any band edge, level or trapping that they would bring is left out.", "This Tb has no valence electron left to give once the defect's charge is −1, so at +1 the further holes are on the host's atoms. Only the nearest neighbours are listed, so longer bonds may be left out.", "The remaining notes are on the crystal's structure and ground state.", "The gap in r²SCAN+rVV10 is typically 20 to 30% too narrow, by our tests."], "caution": "Some of these results are doubtful; see the notes after them.", "structure": {"cell": {"a": 3.677, "c": 11.854}, "sites": [["Zr", "2b", "1/3", "2/3", 0], ["S", "2a", 0, 0, 0.1216], ["S", "2b", "1/3", "2/3", 0.3785]], "relaxed_in": "r²SCAN+rVV10", "starting_structure": "a calculated one from the Open Quantum Materials Database"}, "values": {"host_band_gap_eV": 1.78, "stable_charges": [1, -1], "further_charges_may_be_stable": true, "transition_levels": [{"charges": "+1/-1", "above_valence_band_eV": 0.06, "below_conduction_band_eV": 1.72}]}, "ground_state": {"method": "r²SCAN+rVV10", "program": "our DFT code", "energy_above_hull_meV_per_atom": 0, "magnetic_order": "none"}, "notes_on_the_results": {"notes": ["VASP then ran HSE06 on three of the defect's structures and on the perfect cell, with the atoms held. Those are the states that were stable in r²SCAN or might become so, and the hybrid hasn't tested any other charge. The valence-band top is the perfect cell's highest level, moved by r²SCAN's step from its k-point to the true top, and the gap of 1.8 eV is HSE06's by our DFT code.", "As the Fermi level rises through the gap, the defect's charge goes from +1 to −1. (+1/−1) lies 0.06 eV above the valence-band top and 1.72 eV below the conduction-band bottom. It takes more than one electron at once, but there the charge 0 lies 0.04 eV higher by a hydrogen-like estimate, so near that a negative U isn't shown.", "Counting from the valence-band top, the study from r²SCAN+rVV10's energies, in the same gap, has (0/−1) shallow, about 0.025 eV from the valence-band top by a hydrogen-like model.", "At a charge of −1, it has 6 S at 2.69 Å, where Zr had 6 S at 2.57 Å. At a charge of +1, it has 6 S at 2.56 to 2.95 Å, where Zr had 6 S at 2.57 Å (of which 1 S is now 3.89 Å away), and lies 1.6 Å off the site, and one S atom has moved 1.2 Å towards the defect's site, and two S have formed a bond of 2.15 Å.", "In HSE06 some of the charge is in a band at a charge of 0, so that state is left out.", "A charge of 0 came out stable in r²SCAN, and here its energy is only an estimate, so the level that skips it may be false.", "The level (+1/−1) lies so near the valence-band top that the charge +1 may not be stable."]}, "run_times": {"this_property": ["Our DFT code, r²SCAN single point, 2 runs (6 atoms): 6 s (72 k-points) and 8 s (400 k-points) on 4 vCPUs (AMD EPYC).", "Our DFT code, r²SCAN single point with band energies, 4 runs (6 atoms): from 6 s (72 k-points, bands at 24 k-points) to 9 s (72 k-points, bands at 64 k-points) on 4 vCPUs (AMD EPYC), summing to 30 s.", "Our DFT code, HSE06 single point with band energies (6 atoms, 192 k-points, bands at 1 k-point): 22 s on 16 vCPUs (AMD EPYC).", "Our DFT code, r²SCAN DFPT Γ-point phonons, permittivity and Born charges with their ground state (6 atoms, 192 k-points, 576-point k-mesh for the density and further k-points of its own for the field's response): 22 s on 16 vCPUs (AMD EPYC).", "pydefect, finite-size charge corrections, 16 runs: 2 to 4 s each on 4 vCPUs (AMD EPYC), summing to 43 s.", "Its runs, timed or not, include those on the perfect crystal, and the semilocal search for the defect's structures."]}}